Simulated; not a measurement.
{"formula": "MgNb5Ru6", "space_group": "Immm", "property": "electric field gradients and quadrupole couplings", "method": {"name": "r²SCAN", "program": "dft", "known_error": "In our tests on 74 crystals, 83 quadrupole couplings of various elements lay typically 10% from the measured ones, and within 25% four times in five, though small ones can be far off."}, "notes": ["The gradients are for atoms at rest. Vzz is the tensor's principal value of largest size. A coupling is the size of eQVzz/h, for the isotope's tabulated quadrupole moment Q (Stone, IAEA, INDC(NDS)-0833, 2021). A site's number counts its element's sites in the structure's order."], "caution": "Some of these results are doubtful; see the notes after them.", "structure": {"cell": {"a": 4.417, "b": 6.409, "c": 13.165}, "sites": [["Mg", "2a", 0, 0, 0], ["Nb", "2d", 0.5, 0, 0.5], ["Nb", "4i", 0, 0, 0.3432], ["Nb", "4j", 0.5, 0, 0.1664], ["Ru", "4h", 0, 0.2597, 0.5], ["Ru", "8l", 0, 0.2445, 0.1702]], "relaxed_in": "r²SCAN", "starting_structure": "a calculated one from the Alexandria database"}, "values": {"sites": {"Mg": {"Vzz_1e21_V_per_m2": -0.2, "asymmetry": 0.95, "isotope": "25Mg", "quadrupole_coupling_size_MHz": 0.971, "highest_NQR_line_MHz": 0.259}, "Nb1": {"Vzz_1e21_V_per_m2": 5.64, "asymmetry": 0.84, "Vzz_axis": "along b", "isotope": "93Nb", "quadrupole_coupling_size_MHz": 43.7, "highest_NQR_line_MHz": 6.85}, "Nb2": {"Vzz_1e21_V_per_m2": 0.79, "asymmetry": 0.03, "Vzz_axis": "along a", "isotope": "93Nb", "quadrupole_coupling_size_MHz": 6.08, "highest_NQR_line_MHz": 1.01}, "Nb3": {"Vzz_1e21_V_per_m2": -2.32, "asymmetry": 0.37, "Vzz_axis": "along b", "isotope": "93Nb", "quadrupole_coupling_size_MHz": 17.9, "highest_NQR_line_MHz": 2.95}, "Ru1": {"Vzz_1e21_V_per_m2": 2.18, "asymmetry": 0.5, "isotope": "101Ru", "quadrupole_coupling_size_MHz": 24.2, "highest_NQR_line_MHz": 6.95}, "Ru2": {"Vzz_1e21_V_per_m2": 3.58, "asymmetry": 0.06, "isotope": "101Ru", "quadrupole_coupling_size_MHz": 39.8, "highest_NQR_line_MHz": 11.9}}}, "ground_state": {"method": "r²SCAN", "program": "dft", "energy_above_hull_meV_per_atom": 38, "magnetic_order": "none"}, "notes_on_the_results": {"notes": ["By Löwdin's projections, Nb1's d orbitals hold 4.21 electrons, and dxy + dx²−y² − (dxz + dyz)/2 − dz² is +0.25, with z along the axis of Vzz; Nb2's d orbitals hold 4.12 electrons, and dxy + dx²−y² − (dxz + dyz)/2 − dz² is +0.03, with z along the axis of Vzz; Nb3's d orbitals hold 4.15 electrons, and dxy + dx²−y² − (dxz + dyz)/2 − dz² is −0.06, with z along the axis of Vzz. These counts move charge from anions to cations, so they compare only between sites with like neighbours, and to about 0.03 electron. A positive imbalance makes Vzz more positive, but uneven p orbitals, which aren't counted, often outweigh it.", "At Mg, Ru1 and Ru2, a coarser mesh of k-points may change the gradient by up to a quarter, or by 0.04 × 10²¹ V/m² where it is small.", "Where the asymmetry is near 1, Vzz's sign and axis say little.", "The remaining notes are on the crystal's structure and ground state.", "The crystal's relaxation began in space group C2/m with 12 atoms in the primitive cell, and ended within 0.03 Å of the higher symmetry of space group Immm."]}, "run_times": {"this_property": ["r²SCAN single point with electric field gradients (12 atoms, 1,024 k-points): 20 s on 16 vCPUs (AMD EPYC).", "r²SCAN single point with electric field gradients (12 atoms, 480 k-points): 40 s on 4 vCPUs (AMD EPYC).", "r²SCAN single point (12 atoms, 480 k-points): 60 s on 4 vCPUs (AMD EPYC).", "Together these used 12 vCPU-minutes."]}}